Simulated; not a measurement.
{"material": "Pd₃B on c-BN(110)", "family": "contacts to nitride semiconductors", "design": {"semiconductor": "c-BN", "face": "(110)", "contact": "Pd3B"}, "name": "Pd₃B on c-BN(110)", "semiconductor": "c-BN", "semiconductor_face": "(110)", "contact": "Pd3B", "contact_structure": "relaxed from COD 1511295", "contact_space_group": "Pnma", "spin": "none, so any magnetic order is left out", "terminating_element": null, "segregated_element": null, "method": "Periodic cells of alternating semiconductor and contact, each with two interfaces and its own orientation of the contact, which takes the strain. The learned potential PET-MAD chose each cell's endings and arrangement. Our DFT code then relaxed all but the semiconductor's middle in r²SCAN (PAW, 480 eV). A barrier joins r²SCAN's Fermi level to the bulk's HSE06 band edges through the electrostatic potential in that middle, with spin–orbit coupling in the valence edge. It and the interface energy are means of the cell's two interfaces. The interface energy is against the bulk semiconductor and the strained contact, whose strain energy is the learned potential's, at the chemical potentials given, which are in the middle of any range that is left free, and against the pure element for any added atoms. That with no reservoir has each cell at the potentials that favour it least, of those that the two crystals allow. A relaxation has settled once its forces are under 0.12 eV/Å and the next step promises under 0.03 eV, or once they are under 0.35 eV/Å and two steps have gained under 0.03 eV.", "check_against_measurements": {"summary": "This method failed its comparison with measurements on such contacts. Against published electron barriers of 13 contacts on GaN and AlN, it was 1.16 eV off (root mean square), though studies of n-type and p-type layers differ by more than that among themselves. Within one study, the difference between two contacts was 1.00 eV off, which is worse than the 0.42 eV of predicting none. AlGaN₂, BN, most compounds and interface energies are unchecked. That comparison came before the search was made to favour stoichiometric faces, and a rerun of most of its cases was still worse than predicting none. The calculated gaps of GaN and AlN are 3.15 and 5.61 eV, against a measured 3.43 (Liu et al., MRS Proceedings) and 6.02 (Physical Review B 82, 075208, 2010). So these values are this method's, and aren't known to be a real contact's.", "properties": {}}, "notes": ["every interface is clean and at 0 K; the search lets the outer 3 to 4 Å of each crystal mix, which for a reactive metal can take up most or all of the contact, as that may be only 11 Å thick", "the search is short and can miss the lowest arrangement, and the barriers have no image lowering or band bending", "the k-mesh is shifted to leave out the zone's centre, so states at a band's very edge aren't sampled; a negative barrier means that the Fermi level lies in the band, and its size is rough", "VASP supplied the band edges' small steps from the k-mesh to the true extrema, and the spin–orbit shift", "in choosing the cells, any more or less N than a stoichiometric face has was priced at whichever end of the semiconductor's range of chemical potentials favours it least"], "electron_barrier_eV": 2.51, "hole_barrier_eV": 3.27, "hse06_band_gap_eV": 5.78, "interface_energy_J_per_m2": 3.84, "interface_energy_with_no_reservoir_J_per_m2": 3.91, "values_are": "means over the cells", "cells_without_a_result": 0, "barrier_standard_error_eV": 0.16, "barrier_standard_error_is": "from the 0.27 eV by which such a contact's cells usually scatter", "chemical_potentials_against_the_elements_eV": {"B": -0.55, "N": -2.09, "Pd": -0.18}, "cells": [{"contact_face": "(101)", "contact_strains_percent": [0.4, -1.4], "area_angstrom2": 55.4, "formula": "B109N96Pd44", "electron_barrier_eV": 2.32, "hole_barrier_eV": 3.47, "interface_energy_J_per_m2": 3.91, "rough_electron_barriers_at_the_semiconductors_upper_and_lower_faces_from_the_field_in_its_middle_eV": [2.05, 2.58], "k_mesh": [4, 4, 1], "largest_force_eV_per_angstrom": 0.172, "relaxation_settled": true, "thickest_mixed_layer_angstrom": 0.0, "contact_atoms": 57, "contact_atoms_over_3.6_angstrom_from_the_semiconductors": 40, "structure_from_the_learned_potential": {"lattice_angstrom": [[0.0, 7.227, 0.0], [-7.665, 0.0, 0.0], [-1.995, 0.356, 35.04]], "species": ["B", "Pd", "Pd", "Pd", "Pd", "B", "B", "B", "Pd", "Pd", "Pd", "Pd", "Pd", "Pd", "Pd", "Pd", "N", "N", "N", "N", "B", "N", "N", "B", "B", "B", "B", "B", "B", "B", "N", "N", "N", "N", "B", "N", "B", "N", "B", "B", "N", "N", "N", "N", "N", "N", "B", "B", "B", "B", "B", "B", "B", "B", "N", "B", "B", "N", "N", "B", "N", "N", "N", "B", "B", "N", "B", "B", "N", "B", "B", "N", "B", "N", "N", "N", "N", "N", "N", "N", "N", "N", "B", "B", "B", "B", "B", "B", "N", "N", "N", "N", "N", "N", "B", "B", "B", "B", "B", "B", "N", "N", "N", "N", "N", "N", "B", "B", "B", "B", "B", "B", "N", "N", "N", "N", "N", "N", "B", "B", "B", "B", "B", "B", "N", "N", "N", "N", "N", "N", "B", "B", "B", "B", "B", "B", "N", "N", "N", "N", "N", "N", "B", "B", "B", "B", "B", "B", "N", "N", "B", "B", "N", "B", "N", "B", "B", "B", "N", "N", "B", "B", "B", "B", "N", "N", "B", "N", "N", "N", "B", "N", "B", "B", "B", "B", "B", "B", "N", "N", "N", "N", "N", "N", "B", "B", "B", "B", "N", "N", "N", "B", "N", "B", "N", "N", "B", "B", "B", "B", "B", "B", "N", "N", "N", "N", "N", "N", "B", "Pd", "Pd", "Pd", "Pd", "Pd", "Pd", "Pd", "Pd", "B", "B", "Pd", "Pd", "Pd", "Pd", "B", "B", "Pd", "Pd", "Pd", "Pd", "Pd", "Pd", "Pd", "Pd", "B", "B", "Pd", "Pd", "Pd", "Pd", "B", "B", "Pd", "Pd", "Pd", "Pd", "Pd", "Pd", "Pd", "Pd"], "cartesian_positions_angstrom": [[-3.219, 5.661, -14.466], [-0.772, 4.651, -13.861], [-1.862, 0.005, -13.844], [-5.689, 4.578, -13.83], [-4.591, -0.003, -13.805], [-3.289, 1.686, -13.757], [-7.108, 2.958, -13.618], [-6.999, 6.118, -13.174], [-7.01, 1.05, -12.74], [-3.182, 5.021, -12.529], [-1.845, 2.465, -12.487], [-4.611, 2.489, -12.373], [-7.172, 3.616, -11.607], [-0.734, 6.228, -11.596], [-5.601, 5.996, -11.574], [-3.215, 0.458, -11.252], [-5.095, 2.609, -9.596], [-7.642, 2.624, -9.597], [-2.534, 2.655, -9.577], [-2.582, 6.261, -9.55], [-3.796, 1.87, -9.505], [-0.018, 6.262, -9.517], [-5.106, 6.254, -9.491], [-6.391, 5.551, -9.398], [-1.28, 1.975, -9.368], [-1.292, 5.568, -9.358], [-6.36, 1.954, -9.346], [-3.841, 5.565, -9.317], [-5.107, 3.572, -8.351], [-2.551, 3.581, -8.331], [-3.832, 4.462, -8.329], [-6.388, 4.467, -8.341], [-1.28, 0.881, -8.318], [-1.279, 4.472, -8.332], [-7.66, 3.602, -8.318], [-6.39, 0.87, -8.308], [-0.006, 0.002, -8.308], [-3.83, 0.878, -8.283], [-5.105, 0.011, -8.288], [-2.566, 0.002, -8.283], [-5.112, 2.697, -7.028], [-0.003, 2.702, -7.024], [-7.663, 6.304, -7.018], [-2.552, 2.696, -7.016], [-2.548, 6.304, -7.008], [-5.107, 6.305, -7.008], [-3.83, 1.802, -6.995], [-6.383, 5.401, -7.006], [-1.279, 1.801, -6.989], [-3.828, 5.401, -6.984], [-1.273, 5.399, -6.993], [-6.388, 1.803, -6.991], [-5.111, 3.608, -5.741], [-2.55, 3.606, -5.735], [-3.831, 4.504, -5.742], [0.002, 3.613, -5.734], [-7.666, -0.009, -5.731], [-6.386, 4.512, -5.752], [-1.277, 0.896, -5.745], [-2.557, -0.002, -5.723], [-6.394, 0.897, -5.749], [-1.276, 4.511, -5.741], [-3.837, 0.898, -5.74], [-5.114, -0.003, -5.725], [-3.83, 5.42, -4.461], [-5.112, 2.709, -4.47], [-1.279, 1.807, -4.464], [-3.835, 1.807, -4.459], [-2.558, 2.707, -4.465], [-6.388, 1.807, -4.465], [-6.385, 5.42, -4.465], [-7.667, 2.708, -4.466], [-1.279, 5.42, -4.459], [-0.002, 6.316, -4.464], [-5.108, 6.318, -4.462], [-2.554, 6.32, -4.461], [-1.278, 4.517, -3.194], [-1.278, 0.903, -3.194], [-6.387, 4.517, -3.194], [-6.387, 0.903, -3.194], [-3.832, 4.517, -3.194], [-3.832, 0.903, -3.194], [0.0, 0.0, -3.194], [0.0, 3.613, -3.194], [-5.11, 0.0, -3.194], [-5.11, 3.613, -3.194], [-2.555, 0.0, -3.194], [-2.555, 3.613, -3.194], [0.0, 6.323, -1.916], [0.0, 2.71, -1.916], [-5.11, 6.323, -1.916], [-5.11, 2.71, -1.916], [-2.555, 6.323, -1.916], [-2.555, 2.71, -1.916], [-6.387, 1.807, -1.916], [-6.387, 5.42, -1.916], [-3.832, 1.807, -1.916], [-3.832, 5.42, -1.916], [-1.278, 1.807, -1.916], [-1.278, 5.42, -1.916], [-6.387, 0.903, -0.639], [-6.387, 4.517, -0.639], [-3.832, 0.903, -0.639], [-3.832, 4.517, -0.639], [-1.278, 0.903, -0.639], [-1.278, 4.517, -0.639], [-5.11, 3.613, -0.639], [-5.11, 7.227, -0.639], [-2.555, 3.613, -0.639], [-2.555, 7.227, -0.639], [0.0, 3.613, -0.639], [0.0, 7.227, -0.639], [-5.11, 2.71, 0.639], [-5.11, 6.323, 0.639], [-2.555, 2.71, 0.639], [-2.555, 6.323, 0.639], [-7.665, 2.71, 0.639], [-7.665, 6.323, 0.639], [-3.832, 5.42, 0.639], [-3.832, 1.807, 0.639], [-1.278, 5.42, 0.639], [-1.278, 1.807, 0.639], [-6.387, 5.42, 0.639], [-6.387, 1.807, 0.639], [-3.832, 4.517, 1.916], [-3.832, 0.903, 1.916], [-1.278, 4.517, 1.916], [-1.278, 0.903, 1.916], [-6.387, 4.517, 1.916], [-6.387, 0.903, 1.916], [-2.555, 0.0, 1.916], [-2.555, 3.613, 1.916], [0.0, 0.0, 1.916], [0.0, 3.613, 1.916], [-5.11, 0.0, 1.916], [-5.11, 3.613, 1.916], [-2.555, 6.323, 3.194], [-2.555, 2.71, 3.194], [0.0, 6.323, 3.194], [0.0, 2.71, 3.194], [-5.11, 6.323, 3.194], [-5.11, 2.71, 3.194], [-1.278, 1.807, 3.194], [-1.278, 5.42, 3.194], [-6.387, 1.807, 3.194], [-6.387, 5.42, 3.194], [-3.832, 1.807, 3.194], [-3.832, 5.42, 3.194], [-3.832, 0.898, 4.468], [-1.284, 4.511, 4.462], [-0.001, 3.616, 4.457], [-2.555, -0.001, 4.456], [-6.39, 0.899, 4.47], [-5.116, 3.612, 4.459], [-6.392, 4.518, 4.47], [-7.668, 0.002, 4.456], [-2.565, 3.615, 4.456], [-5.11, -0.0, 4.459], [-1.281, 0.903, 4.47], [-3.843, 4.516, 4.469], [-1.277, 1.809, 5.726], [-1.281, 5.413, 5.724], [-3.834, 1.804, 5.728], [-6.389, 5.417, 5.735], [-7.665, 2.704, 5.745], [-2.559, 6.316, 5.743], [-6.383, 1.807, 5.732], [-5.113, 6.315, 5.747], [-2.555, 2.704, 5.743], [-5.109, 2.706, 5.75], [-3.836, 5.413, 5.734], [-0.005, 6.318, 5.742], [-2.567, -0.009, 6.983], [-5.108, -0.009, 6.988], [-7.656, -0.011, 6.989], [-2.552, 3.601, 6.992], [-5.109, 3.605, 6.989], [-7.664, 3.604, 6.99], [-1.276, 4.505, 7.009], [-3.827, 4.498, 7.027], [-3.832, 0.892, 7.016], [-6.39, 4.501, 7.028], [-6.388, 0.891, 7.024], [-1.28, 0.881, 7.028], [-1.276, 1.815, 8.255], [-1.281, 5.434, 8.284], [-3.833, 5.396, 8.312], [-6.391, 5.399, 8.316], [-2.557, 6.295, 8.313], [-5.11, 6.274, 8.319], [-0.004, 6.297, 8.323], [-3.833, 1.786, 8.317], [-2.549, 2.656, 8.329], [-6.39, 1.79, 8.323], [-0.01, 2.659, 8.334], [-5.114, 2.67, 8.335], [-5.115, 3.756, 9.358], [-2.588, 0.113, 9.366], [-5.099, 0.119, 9.376], [-7.634, 0.108, 9.385], [-0.032, 3.733, 9.416], [-2.537, 3.72, 9.43], [-1.287, 4.496, 9.454], [-3.824, 0.816, 9.559], [-3.838, 4.428, 9.568], [-6.394, 4.427, 9.573], [-6.384, 0.806, 9.575], [-1.28, 0.772, 9.702], [-1.32, 1.55, 11.013], [-1.33, 3.592, 11.353], [-3.826, 5.306, 11.593], [-6.61, 5.248, 11.617], [-5.368, 0.54, 11.717], [-2.787, 1.565, 12.507], [-1.386, 6.27, 12.573], [-0.052, 1.556, 12.64], [-5.238, 3.069, 12.822], [-5.208, 5.188, 13.2], [-5.223, 1.142, 13.778], [-2.777, 4.094, 13.873], [-3.857, 6.698, 13.896], [-0.046, 4.077, 13.913], [-6.601, 6.661, 13.951], [-1.482, 2.421, 14.032], [-1.39, 5.651, 14.543], [-1.394, 0.557, 15.042], [-6.58, 1.94, 15.232], [-3.846, 1.94, 15.203], [-5.23, 4.492, 15.298], [-1.396, 3.126, 16.177], [-0.028, 5.666, 16.274], [-2.766, 5.672, 16.241], [-5.222, 7.078, 16.47], [-5.21, 1.967, 16.958], [-5.239, 5.173, 17.41], [-0.022, 0.933, 17.577], [-2.769, 0.938, 17.575], [-6.594, 3.501, 17.583], [-3.859, 3.506, 17.566], [-1.403, 6.494, 17.697], [-1.386, 2.446, 18.238], [-1.395, 4.595, 18.648], [-6.593, 5.986, 18.889], [-3.867, 5.987, 18.856], [-5.234, 1.327, 18.974], [-1.389, 7.179, 19.823], [-0.034, 2.509, 19.945], [-2.756, 2.517, 19.925], [-5.229, 3.855, 20.139]]}, "structure_relaxed_in_r2scan": {"lattice_angstrom": [[0.0, 7.227, 0.0], [-7.665, 0.0, 0.0], [-1.927, 0.386, 34.979]], "species": ["B", "Pd", "Pd", "Pd", "Pd", "B", "B", "B", "Pd", "Pd", "Pd", "Pd", "Pd", "Pd", "Pd", "Pd", "N", "N", "N", "N", "B", "N", "N", "B", "B", "B", "B", "B", "B", "B", "N", "N", "N", "N", "B", "N", "B", "N", "B", "B", "N", "N", "N", "N", "N", "N", "B", "B", "B", "B", "B", "B", "B", "B", "N", "B", "B", "N", "N", "B", "N", "N", "N", "B", "B", "N", "B", "B", "N", "B", "B", "N", "B", "N", "N", "N", "N", "N", "N", "N", "N", "N", "B", "B", "B", "B", "B", "B", "N", "N", "N", "N", "N", "N", "B", "B", "B", "B", "B", "B", "N", "N", "N", "N", "N", "N", "B", "B", "B", "B", "B", "B", "N", "N", "N", "N", "N", "N", "B", "B", "B", "B", "B", "B", "N", "N", "N", "N", "N", "N", "B", "B", "B", "B", "B", "B", "N", "N", "N", "N", "N", "N", "B", "B", "B", "B", "B", "B", "N", "N", "B", "B", "N", "B", "N", "B", "B", "B", "N", "N", "B", "B", "B", "B", "N", "N", "B", "N", "N", "N", "B", "N", "B", "B", "B", "B", "B", "B", "N", "N", "N", "N", "N", "N", "B", "B", "B", "B", "N", "N", "N", "B", "N", "B", "N", "N", "B", "B", "B", "B", "B", "B", "N", "N", "N", "N", "N", "N", "B", "Pd", "Pd", "Pd", "Pd", "Pd", "Pd", "Pd", "Pd", "B", "B", "Pd", "Pd", "Pd", "Pd", "B", "B", "Pd", "Pd", "Pd", "Pd", "Pd", "Pd", "Pd", "Pd", "B", "B", "Pd", "Pd", "Pd", "Pd", "B", "B", "Pd", "Pd", "Pd", "Pd", "Pd", "Pd", "Pd", "Pd"], "cartesian_positions_angstrom": [[-3.331, 5.666, -14.436], [-0.892, 4.661, -13.841], [-1.98, 0.019, -13.818], [-5.818, 4.618, -13.834], [-4.711, 0.008, -13.787], [-3.389, 1.695, -13.825], [-7.198, 2.995, -13.628], [-7.141, 6.158, -13.167], [-7.144, 1.083, -12.73], [-3.315, 5.008, -12.5], [-1.979, 2.476, -12.482], [-4.729, 2.508, -12.424], [-7.27, 3.638, -11.611], [-0.893, 6.24, -11.552], [-5.77, 6.064, -11.536], [-3.393, 0.471, -11.26], [-5.099, 2.64, -9.594], [-7.648, 2.654, -9.584], [-2.531, 2.674, -9.572], [-2.577, 6.293, -9.532], [-3.799, 1.862, -9.578], [-0.01, 6.3, -9.494], [-5.104, 6.277, -9.484], [-6.394, 5.543, -9.44], [-1.282, 1.987, -9.386], [-1.281, 5.567, -9.406], [-6.359, 1.979, -9.372], [-3.839, 5.581, -9.337], [-5.102, 3.596, -8.37], [-2.552, 3.606, -8.36], [-3.83, 4.488, -8.326], [-6.386, 4.488, -8.332], [-1.277, 0.905, -8.318], [-1.279, 4.5, -8.327], [-7.661, 3.625, -8.338], [-6.386, 0.905, -8.31], [-0.003, 0.034, -8.321], [-3.825, 0.902, -8.295], [-5.099, 0.039, -8.311], [-2.566, 0.03, -8.307], [-5.107, 2.713, -7.025], [-0.0, 2.717, -7.023], [-7.662, 6.328, -7.018], [-2.556, 2.717, -7.018], [-2.553, 6.322, -7.017], [-5.11, 6.325, -7.014], [-3.831, 1.816, -7.027], [-6.384, 5.424, -7.022], [-1.283, 1.825, -7.009], [-3.834, 5.426, -7.005], [-1.274, 5.427, -7.013], [-6.382, 1.826, -7.006], [-5.107, 3.608, -5.755], [-2.552, 3.612, -5.752], [-3.83, 4.515, -5.75], [0.004, 3.612, -5.749], [-7.66, 0.0, -5.746], [-6.385, 4.514, -5.752], [-1.276, 0.906, -5.746], [-2.555, -0.001, -5.744], [-6.383, 0.908, -5.746], [-1.272, 4.516, -5.748], [-3.83, 0.904, -5.744], [-5.106, -0.0, -5.745], [-3.83, 5.419, -4.47], [-5.108, 2.711, -4.467], [-1.275, 1.812, -4.468], [-3.831, 1.808, -4.472], [-2.554, 2.711, -4.468], [-6.384, 1.81, -4.469], [-6.385, 5.419, -4.473], [-7.66, 2.712, -4.466], [-1.274, 5.42, -4.47], [0.002, 6.322, -4.466], [-5.108, 6.322, -4.466], [-2.551, 6.321, -4.465], [-1.278, 4.517, -3.194], [-1.278, 0.903, -3.194], [-6.387, 4.517, -3.194], [-6.387, 0.903, -3.194], [-3.832, 4.517, -3.194], [-3.832, 0.903, -3.194], [0.0, 0.0, -3.194], [0.0, 3.613, -3.194], [-5.11, 0.0, -3.194], [-5.11, 3.613, -3.194], [-2.555, 0.0, -3.194], [-2.555, 3.613, -3.194], [0.0, 6.323, -1.916], [0.0, 2.71, -1.916], [-5.11, 6.323, -1.916], [-5.11, 2.71, -1.916], [-2.555, 6.323, -1.916], [-2.555, 2.71, -1.916], [-6.387, 1.807, -1.916], [-6.387, 5.42, -1.916], [-3.832, 1.807, -1.916], [-3.832, 5.42, -1.916], [-1.278, 1.807, -1.916], [-1.278, 5.42, -1.916], [-6.387, 0.903, -0.639], [-6.387, 4.517, -0.639], [-3.832, 0.903, -0.639], [-3.832, 4.517, -0.639], [-1.278, 0.903, -0.639], [-1.278, 4.517, -0.639], [-5.11, 3.613, -0.639], [-5.11, 7.227, -0.639], [-2.555, 3.613, -0.639], [-2.555, 7.227, -0.639], [0.0, 3.613, -0.639], [0.0, 7.227, -0.639], [-5.11, 2.71, 0.639], [-5.11, 6.323, 0.639], [-2.555, 2.71, 0.639], [-2.555, 6.323, 0.639], [-7.665, 2.71, 0.639], [-7.665, 6.323, 0.639], [-3.832, 5.42, 0.639], [-3.832, 1.807, 0.639], [-1.278, 5.42, 0.639], [-1.278, 1.807, 0.639], [-6.387, 5.42, 0.639], [-6.387, 1.807, 0.639], [-3.832, 4.517, 1.916], [-3.832, 0.903, 1.916], [-1.278, 4.517, 1.916], [-1.278, 0.903, 1.916], [-6.387, 4.517, 1.916], [-6.387, 0.903, 1.916], [-2.555, 0.0, 1.916], [-2.555, 3.613, 1.916], [0.0, 0.0, 1.916], [0.0, 3.613, 1.916], [-5.11, 0.0, 1.916], [-5.11, 3.613, 1.916], [-2.555, 6.323, 3.194], [-2.555, 2.71, 3.194], [0.0, 6.323, 3.194], [0.0, 2.71, 3.194], [-5.11, 6.323, 3.194], [-5.11, 2.71, 3.194], [-1.278, 1.807, 3.194], [-1.278, 5.42, 3.194], [-6.387, 1.807, 3.194], [-6.387, 5.42, 3.194], [-3.832, 1.807, 3.194], [-3.832, 5.42, 3.194], [-3.832, 0.903, 4.468], [-1.274, 4.516, 4.465], [0.004, 3.612, 4.469], [-2.554, 0.001, 4.468], [-6.383, 0.902, 4.47], [-5.106, 3.614, 4.468], [-6.384, 4.515, 4.469], [-7.662, 0.001, 4.469], [-2.55, 3.61, 4.47], [-5.107, -0.004, 4.471], [-1.276, 0.904, 4.472], [-3.827, 4.514, 4.468], [-1.276, 1.808, 5.746], [-1.274, 5.416, 5.742], [-3.836, 1.803, 5.748], [-6.387, 5.414, 5.746], [-7.664, 2.706, 5.752], [-2.554, 6.322, 5.746], [-6.387, 1.8, 5.752], [-5.109, 6.314, 5.75], [-2.554, 2.703, 5.75], [-5.113, 2.709, 5.75], [-3.829, 5.414, 5.744], [0.005, 6.323, 5.749], [-2.567, 0.01, 7.004], [-5.108, 0.0, 7.02], [-7.657, 0.011, 7.01], [-2.555, 3.615, 7.016], [-5.112, 3.619, 7.01], [-7.672, 3.618, 7.018], [-1.282, 4.52, 7.008], [-3.832, 4.512, 7.018], [-3.834, 0.907, 7.017], [-6.394, 4.511, 7.02], [-6.386, 0.903, 7.027], [-1.28, 0.9, 7.031], [-1.278, 1.821, 8.297], [-1.281, 5.458, 8.302], [-3.84, 5.416, 8.324], [-6.385, 5.417, 8.33], [-2.559, 6.321, 8.302], [-5.111, 6.295, 8.32], [0.002, 6.322, 8.311], [-3.827, 1.81, 8.343], [-2.546, 2.681, 8.32], [-6.387, 1.81, 8.353], [-0.01, 2.678, 8.331], [-5.112, 2.694, 8.327], [-5.114, 3.773, 9.378], [-2.605, 0.116, 9.399], [-5.09, 0.102, 9.465], [-7.615, 0.105, 9.421], [-0.04, 3.734, 9.458], [-2.528, 3.721, 9.466], [-1.285, 4.514, 9.434], [-3.82, 0.858, 9.533], [-3.834, 4.454, 9.542], [-6.398, 4.452, 9.552], [-6.381, 0.843, 9.55], [-1.278, 0.809, 9.662], [-1.338, 1.564, 11.011], [-1.345, 3.633, 11.353], [-3.857, 5.345, 11.552], [-6.644, 5.271, 11.592], [-5.462, 0.58, 11.618], [-2.841, 1.645, 12.46], [-1.414, 6.351, 12.514], [-0.092, 1.623, 12.635], [-5.301, 3.098, 12.785], [-5.211, 5.231, 13.181], [-5.274, 1.185, 13.73], [-2.827, 4.188, 13.832], [-3.886, 6.791, 13.841], [-0.092, 4.152, 13.89], [-6.638, 6.722, 13.896], [-1.543, 2.514, 13.997], [-1.429, 5.757, 14.491], [-1.44, 0.647, 15.006], [-6.625, 2.003, 15.209], [-3.894, 2.021, 15.154], [-5.271, 4.553, 15.248], [-1.443, 3.204, 16.156], [-0.068, 5.746, 16.228], [-2.8, 5.746, 16.198], [-5.258, 7.137, 16.416], [-5.242, 2.031, 16.9], [-5.285, 5.238, 17.344], [-0.07, 0.997, 17.538], [-2.812, 1.007, 17.516], [-6.634, 3.568, 17.549], [-3.905, 3.579, 17.531], [-1.452, 6.56, 17.669], [-1.427, 2.522, 18.207], [-1.432, 4.665, 18.598], [-6.625, 6.06, 18.836], [-3.909, 6.053, 18.812], [-5.27, 1.362, 18.917], [-1.442, 7.241, 19.784], [-0.069, 2.552, 19.898], [-2.795, 2.566, 19.876], [-5.276, 3.913, 20.068]]}}, {"contact_face": "(010)", "contact_strains_percent": [5.2, -1.2], "area_angstrom2": 55.4, "formula": "B110N90Pd60", "electron_barrier_eV": 2.76, "hole_barrier_eV": 3.02, "interface_energy_J_per_m2": 3.76, "k_mesh": [6, 4, 1], "largest_force_eV_per_angstrom": 0.279, "relaxation_settled": true, "thickest_mixed_layer_angstrom": 0.0, "contact_atoms": 80, "contact_atoms_over_3.6_angstrom_from_the_semiconductors": 62, "structure_from_the_learned_potential": {"lattice_angstrom": [[5.11, 0.0, 0.0], [0.0, 10.84, 0.0], [-0.047, -0.102, 39.366]], "species": ["Pd", "Pd", "Pd", "Pd", "B", "B", "B", "B", "Pd", "Pd", "Pd", "Pd", "Pd", "Pd", "Pd", "Pd", "N", "N", "N", "N", "N", "N", "B", "B", "B", "B", "B", "B", "B", "B", "N", "N", "N", "B", "N", "B", "B", "N", "N", "B", "N", "N", "N", "N", "N", "N", "B", "B", "B", "B", "B", "B", "B", "N", "B", "B", "N", "B", "N", "B", "B", "N", "N", "N", "B", "N", "B", "N", "B", "B", "N", "N", "N", "B", "B", "N", "N", "N", "N", "N", "N", "N", "B", "B", "B", "B", "B", "B", "N", "N", "N", "N", "N", "N", "B", "B", "B", "B", "B", "B", "N", "N", "N", "N", "N", "N", "B", "B", "B", "B", "B", "B", "N", "N", "N", "N", "N", "N", "B", "B", "B", "B", "B", "B", "N", "N", "N", "N", "N", "N", "B", "B", "B", "B", "B", "B", "N", "N", "N", "N", "N", "N", "B", "B", "B", "B", "B", "B", "N", "N", "B", "N", "B", "B", "B", "N", "B", "N", "N", "B", "B", "B", "B", "B", "N", "B", "N", "N", "B", "N", "N", "N", "B", "N", "B", "N", "B", "N", "B", "B", "N", "N", "N", "B", "B", "B", "B", "B", "B", "B", "N", "N", "N", "N", "N", "N", "Pd", "Pd", "Pd", "Pd", "Pd", "Pd", "Pd", "Pd", "B", "B", "B", "B", "Pd", "Pd", "Pd", "Pd", "Pd", "Pd", "Pd", "Pd", "Pd", "Pd", "Pd", "Pd", "B", "B", "B", "B", "Pd", "Pd", "Pd", "Pd", "Pd", "Pd", "Pd", "Pd", "Pd", "Pd", "B", "B", "Pd", "Pd", "B", "B", "Pd", "Pd", "Pd", "Pd", "Pd", "Pd", "Pd", "Pd", "Pd", "Pd", "Pd", "Pd", "B", "B", "B", "B", "Pd", "Pd", "Pd", "Pd"], "cartesian_positions_angstrom": [[2.28, 1.256, -14.246], [3.104, 9.388, -14.251], [2.347, 6.707, -14.205], [3.07, 4.008, -14.104], [1.481, 2.908, -13.18], [3.773, 0.222, -13.136], [1.687, 8.375, -12.989], [3.748, 5.646, -12.888], [0.598, 10.258, -12.805], [4.805, 7.536, -12.775], [4.664, 2.097, -12.748], [0.686, 4.801, -12.695], [3.011, 9.738, -11.659], [2.153, 1.662, -11.615], [2.343, 6.93, -11.605], [3.319, 4.31, -11.352], [0.003, 2.643, -9.567], [2.578, 2.657, -9.569], [5.104, 6.242, -9.558], [0.002, 9.84, -9.554], [2.538, 6.263, -9.541], [2.554, 9.839, -9.538], [3.83, 5.504, -9.476], [1.281, 1.947, -9.425], [3.853, 1.966, -9.354], [3.843, 9.162, -9.349], [1.254, 5.581, -9.344], [1.264, 9.177, -9.331], [5.107, 3.599, -8.322], [5.122, -0.009, -8.33], [1.286, 0.882, -8.33], [1.276, 4.484, -8.322], [3.838, 0.872, -8.329], [5.103, 7.192, -8.323], [3.83, 8.082, -8.317], [2.559, 0.004, -8.315], [2.556, 3.619, -8.298], [3.829, 4.487, -8.309], [1.271, 8.091, -8.312], [2.551, 7.214, -8.299], [2.557, 2.694, -7.022], [2.55, 6.308, -7.014], [5.109, 2.696, -7.016], [2.552, 9.925, -7.023], [5.11, 9.929, -7.021], [5.109, 6.306, -7.011], [1.278, 1.801, -7.0], [3.832, 5.407, -6.996], [3.837, 1.8, -6.993], [3.834, 9.026, -6.994], [1.274, 5.412, -6.988], [1.273, 9.025, -6.988], [2.558, 7.216, -5.732], [1.272, 0.893, -5.748], [5.115, 3.605, -5.733], [2.559, 3.611, -5.737], [3.83, 8.122, -5.745], [5.107, 7.22, -5.736], [1.279, 4.506, -5.744], [5.107, -0.007, -5.736], [2.551, -0.004, -5.738], [3.829, 0.894, -5.746], [1.278, 8.117, -5.74], [3.839, 4.505, -5.738], [1.282, 1.798, -4.461], [2.553, 6.312, -4.465], [1.279, 9.027, -4.457], [5.112, 2.699, -4.467], [3.834, 9.026, -4.459], [1.278, 5.409, -4.457], [2.555, 2.705, -4.47], [0.0, 9.93, -4.467], [0.003, 6.315, -4.471], [3.835, 5.413, -4.456], [3.833, 1.801, -4.459], [2.556, 9.93, -4.47], [3.832, 4.517, -3.194], [3.832, 8.13, -3.194], [3.832, 0.903, -3.194], [1.278, 4.517, -3.194], [1.278, 8.13, -3.194], [1.278, 0.903, -3.194], [0.0, 7.227, -3.194], [0.0, 0.0, -3.194], [0.0, 3.613, -3.194], [2.555, 7.227, -3.194], [2.555, 0.0, -3.194], [2.555, 3.613, -3.194], [0.0, 6.323, -1.916], [0.0, 9.936, -1.916], [0.0, 2.71, -1.916], [2.555, 6.323, -1.916], [2.555, 9.936, -1.916], [2.555, 2.71, -1.916], [1.278, 9.033, -1.916], [1.278, 1.807, -1.916], [1.278, 5.42, -1.916], [3.832, 9.033, -1.916], [3.832, 1.807, -1.916], [3.832, 5.42, -1.916], [1.278, 8.13, -0.639], [1.278, 0.903, -0.639], [1.278, 4.517, -0.639], [3.832, 8.13, -0.639], [3.832, 0.903, -0.639], [3.832, 4.517, -0.639], [2.555, 0.0, -0.639], [2.555, 3.613, -0.639], [2.555, 7.227, -0.639], [5.11, 0.0, -0.639], [5.11, 3.613, -0.639], [5.11, 7.227, -0.639], [2.555, 9.936, 0.639], [2.555, 2.71, 0.639], [2.555, 6.323, 0.639], [0.0, 9.936, 0.639], [0.0, 2.71, 0.639], [0.0, 6.323, 0.639], [3.832, 1.807, 0.639], [3.832, 5.42, 0.639], [3.832, 9.033, 0.639], [1.278, 1.807, 0.639], [1.278, 5.42, 0.639], [1.278, 9.033, 0.639], [3.832, 0.903, 1.916], [3.832, 4.517, 1.916], [3.832, 8.13, 1.916], [1.278, 0.903, 1.916], [1.278, 4.517, 1.916], [1.278, 8.13, 1.916], [0.0, 3.613, 1.916], [0.0, 7.227, 1.916], [0.0, 0.0, 1.916], [2.555, 3.613, 1.916], [2.555, 7.227, 1.916], [2.555, 0.0, 1.916], [0.0, 2.71, 3.194], [0.0, 6.323, 3.194], [0.0, 9.936, 3.194], [2.555, 2.71, 3.194], [2.555, 6.323, 3.194], [2.555, 9.936, 3.194], [1.278, 5.42, 3.194], [1.278, 9.033, 3.194], [1.278, 1.807, 3.194], [3.832, 5.42, 3.194], [3.832, 9.033, 3.194], [3.832, 1.807, 3.194], [3.835, 4.513, 4.473], [1.274, 4.514, 4.464], [2.555, 7.227, 4.458], [1.277, 8.129, 4.468], [2.555, 3.615, 4.464], [5.109, 7.228, 4.463], [0.0, 0.001, 4.46], [1.278, 0.903, 4.473], [5.112, 3.613, 4.456], [3.83, 8.128, 4.47], [3.829, 0.904, 4.473], [2.554, 0.001, 4.46], [1.272, 5.412, 5.717], [1.276, 9.033, 5.712], [3.836, 1.811, 5.721], [3.829, 9.029, 5.716], [2.554, 6.314, 5.742], [3.837, 5.415, 5.727], [5.108, 6.314, 5.741], [-0.002, 9.928, 5.743], [1.276, 1.805, 5.729], [5.112, 2.709, 5.741], [2.553, 9.931, 5.744], [2.551, 2.705, 5.756], [2.555, 7.228, 7.032], [3.827, 4.5, 7.03], [2.556, 3.63, 7.031], [1.271, 8.095, 7.032], [2.551, 0.01, 7.038], [3.839, 8.091, 7.042], [5.106, 7.204, 7.05], [5.103, 3.611, 7.047], [1.281, 0.882, 7.052], [1.272, 4.489, 7.052], [3.833, 0.875, 7.058], [0.009, -0.005, 7.056], [1.268, 9.183, 8.055], [1.258, 5.595, 8.066], [3.851, 9.178, 8.076], [3.841, 1.968, 8.086], [1.269, 1.948, 8.153], [3.831, 5.519, 8.201], [2.557, 9.855, 8.264], [2.539, 6.278, 8.269], [5.109, 6.259, 8.284], [5.098, 2.649, 8.284], [0.011, 9.86, 8.283], [2.568, 2.663, 8.295], [3.28, 4.262, 10.05], [2.08, 1.582, 10.317], [2.299, 6.881, 10.338], [3.018, 9.691, 10.387], [0.649, 4.704, 11.412], [4.61, 1.989, 11.451], [4.756, 7.443, 11.505], [0.595, 10.154, 11.52], [3.71, 5.555, 11.612], [1.631, 8.274, 11.752], [3.783, 0.11, 11.911], [1.422, 2.804, 11.897], [3.032, 3.897, 12.805], [2.3, 6.589, 12.932], [2.245, 1.152, 12.954], [3.076, 9.272, 12.98], [4.839, 5.818, 13.902], [4.814, 0.408, 13.959], [0.521, 8.535, 13.944], [0.487, 3.122, 13.905], [2.173, 5.138, 15.282], [2.166, 10.566, 15.335], [3.181, 7.844, 15.331], [3.17, 2.457, 15.281], [4.209, 9.736, 15.352], [4.204, 4.348, 15.31], [1.133, 7.029, 15.314], [1.136, 1.623, 15.316], [4.856, 5.908, 16.623], [4.851, 0.494, 16.648], [0.505, 8.616, 16.643], [0.492, 3.201, 16.616], [2.29, 6.667, 17.696], [2.295, 1.263, 17.694], [3.064, 9.385, 17.702], [3.054, 3.967, 17.691], [4.738, 7.387, 19.045], [4.743, 1.983, 19.044], [1.673, 8.221, 19.044], [1.675, 2.81, 19.042], [0.616, 10.103, 19.046], [0.605, 4.682, 19.045], [3.671, 5.512, 19.049], [3.68, 0.1, 19.051], [2.286, 6.66, 20.389], [2.289, 1.254, 20.384], [3.063, 9.374, 20.386], [3.054, 3.958, 20.393], [4.848, 5.901, 21.466], [4.841, 0.487, 21.438], [0.501, 8.608, 21.451], [0.49, 3.194, 21.471], [2.169, 5.142, 22.803], [2.159, 10.563, 22.748], [3.171, 7.846, 22.762], [3.16, 2.456, 22.795], [4.206, 9.735, 22.746], [4.2, 4.346, 22.784], [1.122, 7.03, 22.791], [1.123, 1.616, 22.78], [4.84, 5.829, 24.185], [4.804, 0.418, 24.128], [0.504, 8.545, 24.151], [0.478, 3.13, 24.177]]}, "structure_relaxed_in_r2scan": {"lattice_angstrom": [[5.11, 0.0, 0.0], [0.0, 10.84, 0.0], [-0.067, 0.055, 39.272]], "species": ["Pd", "Pd", "Pd", "Pd", "B", "B", "B", "B", "Pd", "Pd", "Pd", "Pd", "Pd", "Pd", "Pd", "Pd", "N", "N", "N", "N", "N", "N", "B", "B", "B", "B", "B", "B", "B", "B", "N", "N", "N", "B", "N", "B", "B", "N", "N", "B", "N", "N", "N", "N", "N", "N", "B", "B", "B", "B", "B", "B", "B", "N", "B", "B", "N", "B", "N", "B", "B", "N", "N", "N", "B", "N", "B", "N", "B", "B", "N", "N", "N", "B", "B", "N", "N", "N", "N", "N", "N", "N", "B", "B", "B", "B", "B", "B", "N", "N", "N", "N", "N", "N", "B", "B", "B", "B", "B", "B", "N", "N", "N", "N", "N", "N", "B", "B", "B", "B", "B", "B", "N", "N", "N", "N", "N", "N", "B", "B", "B", "B", "B", "B", "N", "N", "N", "N", "N", "N", "B", "B", "B", "B", "B", "B", "N", "N", "N", "N", "N", "N", "B", "B", "B", "B", "B", "B", "N", "N", "B", "N", "B", "B", "B", "N", "B", "N", "N", "B", "B", "B", "B", "B", "N", "B", "N", "N", "B", "N", "N", "N", "B", "N", "B", "N", "B", "N", "B", "B", "N", "N", "N", "B", "B", "B", "B", "B", "B", "B", "N", "N", "N", "N", "N", "N", "Pd", "Pd", "Pd", "Pd", "Pd", "Pd", "Pd", "Pd", "B", "B", "B", "B", "Pd", "Pd", "Pd", "Pd", "Pd", "Pd", "Pd", "Pd", "Pd", "Pd", "Pd", "Pd", "B", "B", "B", "B", "Pd", "Pd", "Pd", "Pd", "Pd", "Pd", "Pd", "Pd", "Pd", "Pd", "B", "B", "Pd", "Pd", "B", "B", "Pd", "Pd", "Pd", "Pd", "Pd", "Pd", "Pd", "Pd", "Pd", "Pd", "Pd", "Pd", "B", "B", "B", "B", "Pd", "Pd", "Pd", "Pd"], "cartesian_positions_angstrom": [[2.33, 1.016, -14.146], [3.17, 9.138, -14.208], [2.387, 6.448, -14.202], [3.142, 3.753, -14.079], [1.525, 2.719, -13.164], [3.946, 0.0, -13.219], [1.655, 8.154, -13.113], [3.855, 5.46, -12.995], [0.712, 10.04, -12.754], [4.816, 7.346, -12.772], [4.728, 1.89, -12.736], [0.752, 4.622, -12.735], [3.152, 9.71, -11.606], [2.178, 1.545, -11.505], [2.351, 6.9, -11.603], [3.362, 4.278, -11.333], [-0.004, 2.679, -9.562], [2.577, 2.694, -9.566], [5.107, 6.27, -9.56], [0.015, 9.882, -9.542], [2.537, 6.287, -9.528], [2.56, 9.88, -9.524], [3.827, 5.501, -9.519], [1.273, 1.952, -9.483], [3.851, 1.986, -9.384], [3.852, 9.169, -9.402], [1.252, 5.594, -9.364], [1.271, 9.196, -9.354], [5.101, 3.621, -8.339], [5.12, 0.016, -8.351], [1.284, 0.903, -8.336], [1.274, 4.499, -8.323], [3.835, 0.897, -8.333], [5.105, 7.215, -8.352], [3.836, 8.104, -8.324], [2.557, 0.03, -8.336], [2.557, 3.639, -8.318], [3.827, 4.502, -8.305], [1.279, 8.111, -8.315], [2.56, 7.238, -8.323], [2.554, 2.711, -7.022], [2.556, 6.326, -7.013], [5.111, 2.715, -7.013], [2.556, 9.944, -7.021], [5.112, 9.944, -7.018], [5.111, 6.325, -7.014], [1.276, 1.815, -7.028], [3.835, 5.423, -7.025], [3.837, 1.818, -7.013], [3.836, 9.043, -7.019], [1.276, 5.429, -7.01], [1.276, 9.043, -7.008], [2.558, 7.231, -5.748], [1.277, 0.91, -5.75], [5.112, 3.619, -5.748], [2.558, 3.617, -5.75], [3.834, 8.137, -5.748], [5.11, 7.229, -5.752], [1.281, 4.522, -5.745], [5.111, 0.005, -5.752], [2.554, 0.007, -5.751], [3.833, 0.909, -5.748], [1.279, 8.134, -5.744], [3.833, 4.52, -5.745], [1.28, 1.81, -4.47], [2.556, 6.325, -4.469], [1.28, 9.037, -4.468], [5.112, 2.714, -4.469], [3.835, 9.037, -4.469], [1.278, 5.423, -4.467], [2.557, 2.714, -4.471], [0.002, 9.942, -4.469], [0.002, 6.328, -4.469], [3.835, 5.422, -4.47], [3.834, 1.81, -4.468], [2.558, 9.941, -4.471], [3.832, 4.517, -3.194], [3.832, 8.13, -3.194], [3.832, 0.903, -3.194], [1.278, 4.517, -3.194], [1.278, 8.13, -3.194], [1.278, 0.903, -3.194], [0.0, 7.227, -3.194], [0.0, 0.0, -3.194], [0.0, 3.613, -3.194], [2.555, 7.227, -3.194], [2.555, 0.0, -3.194], [2.555, 3.613, -3.194], [0.0, 6.323, -1.916], [0.0, 9.936, -1.916], [0.0, 2.71, -1.916], [2.555, 6.323, -1.916], [2.555, 9.936, -1.916], [2.555, 2.71, -1.916], [1.278, 9.033, -1.916], [1.278, 1.807, -1.916], [1.278, 5.42, -1.916], [3.832, 9.033, -1.916], [3.832, 1.807, -1.916], [3.832, 5.42, -1.916], [1.278, 8.13, -0.639], [1.278, 0.903, -0.639], [1.278, 4.517, -0.639], [3.832, 8.13, -0.639], [3.832, 0.903, -0.639], [3.832, 4.517, -0.639], [2.555, 0.0, -0.639], [2.555, 3.613, -0.639], [2.555, 7.227, -0.639], [5.11, 0.0, -0.639], [5.11, 3.613, -0.639], [5.11, 7.227, -0.639], [2.555, 9.936, 0.639], [2.555, 2.71, 0.639], [2.555, 6.323, 0.639], [0.0, 9.936, 0.639], [0.0, 2.71, 0.639], [0.0, 6.323, 0.639], [3.832, 1.807, 0.639], [3.832, 5.42, 0.639], [3.832, 9.033, 0.639], [1.278, 1.807, 0.639], [1.278, 5.42, 0.639], [1.278, 9.033, 0.639], [3.832, 0.903, 1.916], [3.832, 4.517, 1.916], [3.832, 8.13, 1.916], [1.278, 0.903, 1.916], [1.278, 4.517, 1.916], [1.278, 8.13, 1.916], [0.0, 3.613, 1.916], [0.0, 7.227, 1.916], [0.0, 0.0, 1.916], [2.555, 3.613, 1.916], [2.555, 7.227, 1.916], [2.555, 0.0, 1.916], [0.0, 2.71, 3.194], [0.0, 6.323, 3.194], [0.0, 9.936, 3.194], [2.555, 2.71, 3.194], [2.555, 6.323, 3.194], [2.555, 9.936, 3.194], [1.278, 5.42, 3.194], [1.278, 9.033, 3.194], [1.278, 1.807, 3.194], [3.832, 5.42, 3.194], [3.832, 9.033, 3.194], [3.832, 1.807, 3.194], [3.832, 4.51, 4.466], [1.278, 4.513, 4.468], [2.555, 7.222, 4.475], [1.277, 8.128, 4.468], [2.555, 3.61, 4.473], [5.108, 7.221, 4.477], [0.001, -0.002, 4.475], [1.279, 0.901, 4.472], [5.11, 3.608, 4.475], [3.832, 8.129, 4.471], [3.832, 0.9, 4.469], [2.555, -0.003, 4.476], [1.274, 5.426, 5.729], [1.274, 9.04, 5.731], [3.835, 1.814, 5.732], [3.837, 9.039, 5.739], [2.557, 6.321, 5.744], [3.835, 5.417, 5.744], [5.109, 6.321, 5.743], [0.002, 9.944, 5.746], [1.276, 1.811, 5.747], [5.11, 2.71, 5.746], [2.556, 9.939, 5.749], [2.554, 2.709, 5.749], [2.557, 7.24, 7.047], [3.827, 4.508, 7.034], [2.557, 3.641, 7.044], [1.277, 8.115, 7.041], [2.556, 0.031, 7.06], [3.834, 8.108, 7.05], [5.104, 7.218, 7.074], [5.101, 3.626, 7.066], [1.284, 0.906, 7.061], [1.275, 4.504, 7.049], [3.835, 0.9, 7.058], [0.01, 0.018, 7.077], [1.27, 9.197, 8.084], [1.252, 5.598, 8.092], [3.849, 9.172, 8.125], [3.852, 1.991, 8.107], [1.274, 1.956, 8.205], [3.824, 5.51, 8.248], [2.559, 9.884, 8.248], [2.533, 6.295, 8.257], [5.106, 6.276, 8.285], [5.106, 2.683, 8.284], [0.012, 9.883, 8.268], [2.578, 2.697, 8.291], [3.332, 4.323, 10.074], [2.158, 1.607, 10.242], [2.298, 6.969, 10.321], [3.146, 9.784, 10.332], [0.728, 4.644, 11.464], [4.703, 1.91, 11.468], [4.764, 7.365, 11.491], [0.692, 10.053, 11.478], [3.839, 5.477, 11.752], [1.596, 8.165, 11.867], [3.928, 0.021, 11.963], [1.487, 2.745, 11.916], [3.116, 3.769, 12.816], [2.349, 6.465, 12.926], [2.297, 1.035, 12.874], [3.129, 9.159, 12.933], [4.864, 5.727, 13.907], [4.857, 0.307, 13.941], [0.584, 8.438, 13.922], [0.575, 3.018, 13.918], [2.209, 5.007, 15.269], [2.206, 10.445, 15.28], [3.24, 7.722, 15.301], [3.244, 2.316, 15.254], [4.245, 9.635, 15.351], [4.246, 4.231, 15.321], [1.194, 6.917, 15.307], [1.212, 1.519, 15.341], [4.902, 5.82, 16.611], [4.903, 0.405, 16.626], [0.554, 8.528, 16.612], [0.546, 3.114, 16.616], [2.332, 6.57, 17.66], [2.339, 1.162, 17.656], [3.114, 9.289, 17.662], [3.11, 3.866, 17.658], [4.766, 7.342, 19.001], [4.766, 1.932, 19.004], [1.714, 8.151, 18.996], [1.713, 2.736, 18.996], [0.677, 10.052, 19.003], [0.672, 4.634, 19.005], [3.73, 5.44, 19.003], [3.733, 0.03, 19.001], [2.325, 6.579, 20.338], [2.333, 1.171, 20.341], [3.108, 9.298, 20.341], [3.103, 3.873, 20.349], [4.89, 5.83, 21.391], [4.892, 0.415, 21.378], [0.545, 8.536, 21.392], [0.535, 3.121, 21.397], [2.191, 5.027, 22.734], [2.189, 10.466, 22.719], [3.219, 7.742, 22.699], [3.218, 2.337, 22.751], [4.233, 9.653, 22.658], [4.228, 4.249, 22.683], [1.17, 6.935, 22.713], [1.185, 1.537, 22.69], [4.838, 5.759, 24.091], [4.83, 0.34, 24.062], [0.556, 8.474, 24.079], [0.538, 3.052, 24.095]]}}, {"contact_face": "(100)", "contact_strains_percent": [5.2, -5.3], "area_angstrom2": 36.9, "formula": "B64N56Pd26", "electron_barrier_eV": 2.46, "hole_barrier_eV": 3.32, "interface_energy_J_per_m2": 3.85, "k_mesh": [6, 4, 1], "largest_force_eV_per_angstrom": 0.246, "relaxation_settled": true, "thickest_mixed_layer_angstrom": 0.0, "contact_atoms": 34, "contact_atoms_over_3.6_angstrom_from_the_semiconductors": 22, "structure_from_the_learned_potential": {"lattice_angstrom": [[5.11, 0.0, 0.0], [0.0, 7.227, 0.0], [1.28, 1.812, 31.1]], "species": ["Pd", "Pd", "B", "Pd", "Pd", "B", "Pd", "Pd", "Pd", "N", "N", "N", "N", "B", "B", "B", "B", "B", "N", "N", "N", "B", "N", "B", "B", "N", "N", "N", "B", "B", "B", "N", "B", "N", "B", "B", "N", "B", "N", "B", "N", "N", "N", "N", "N", "B", "B", "B", "B", "N", "N", "N", "N", "B", "B", "B", "B", "N", "N", "N", "N", "B", "B", "B", "B", "N", "N", "N", "N", "B", "B", "B", "B", "N", "N", "N", "N", "B", "B", "B", "B", "N", "N", "N", "N", "B", "B", "B", "B", "B", "N", "B", "B", "N", "N", "N", "B", "B", "B", "B", "B", "N", "N", "N", "N", "B", "N", "B", "N", "N", "N", "B", "B", "B", "B", "B", "B", "N", "N", "N", "N", "Pd", "Pd", "Pd", "B", "Pd", "Pd", "B", "Pd", "Pd", "Pd", "Pd", "B", "Pd", "Pd", "B", "Pd", "Pd", "Pd", "Pd", "B", "Pd", "Pd", "B", "Pd", "Pd"], "cartesian_positions_angstrom": [[0.487, 2.223, -12.542], [0.617, 4.884, -12.468], [4.569, 6.955, -11.957], [2.891, 3.467, -11.642], [1.393, 7.17, -11.223], [4.905, 3.62, -11.081], [3.853, 1.124, -10.565], [4.122, 5.542, -10.369], [1.011, 2.526, -9.862], [3.844, 4.45, -8.334], [1.268, 0.839, -8.296], [3.826, 0.826, -8.306], [1.287, 4.471, -8.272], [0.029, 3.71, -8.192], [2.548, 3.767, -8.135], [5.104, 0.134, -8.094], [2.547, 0.154, -8.077], [3.836, 5.397, -7.066], [5.113, 6.284, -7.06], [2.553, 6.287, -7.057], [2.56, 2.682, -7.049], [1.279, 5.405, -7.046], [0.003, 2.683, -7.036], [3.84, 1.809, -7.036], [1.277, 1.8, -7.016], [3.835, 4.51, -5.759], [3.833, 0.896, -5.753], [1.282, 4.515, -5.75], [2.557, 3.614, -5.724], [0.007, 3.614, -5.732], [-0.0, -0.008, -5.723], [1.279, 0.897, -5.742], [2.559, -0.006, -5.718], [2.551, 2.709, -4.471], [3.831, 5.416, -4.469], [1.282, 5.413, -4.464], [0.001, 6.314, -4.474], [3.83, 1.809, -4.465], [5.106, 2.711, -4.474], [1.275, 1.808, -4.458], [2.555, 6.319, -4.471], [3.832, 4.517, -3.194], [3.832, 0.903, -3.194], [1.278, 4.517, -3.194], [1.278, 0.903, -3.194], [0.0, 0.0, -3.194], [0.0, 3.613, -3.194], [2.555, 0.0, -3.194], [2.555, 3.613, -3.194], [0.0, 6.323, -1.916], [0.0, 2.71, -1.916], [2.555, 6.323, -1.916], [2.555, 2.71, -1.916], [1.278, 1.807, -1.916], [1.278, 5.42, -1.916], [3.832, 1.807, -1.916], [3.832, 5.42, -1.916], [1.278, 0.903, -0.639], [1.278, 4.517, -0.639], [3.832, 0.903, -0.639], [3.832, 4.517, -0.639], [2.555, 3.613, -0.639], [2.555, 7.227, -0.639], [5.11, 3.613, -0.639], [5.11, 7.227, -0.639], [2.555, 2.71, 0.639], [2.555, 6.323, 0.639], [0.0, 2.71, 0.639], [0.0, 6.323, 0.639], [3.832, 5.42, 0.639], [3.832, 1.807, 0.639], [1.278, 5.42, 0.639], [1.278, 1.807, 0.639], [3.832, 4.517, 1.916], [3.832, 0.903, 1.916], [1.278, 4.517, 1.916], [1.278, 0.903, 1.916], [0.0, 0.0, 1.916], [0.0, 3.613, 1.916], [2.555, 0.0, 1.916], [2.555, 3.613, 1.916], [0.0, 6.323, 3.194], [0.0, 2.71, 3.194], [2.555, 6.323, 3.194], [2.555, 2.71, 3.194], [1.278, 1.807, 3.194], [1.278, 5.42, 3.194], [3.832, 1.807, 3.194], [3.832, 5.42, 3.194], [-0.01, -0.001, 4.456], [3.825, 0.904, 4.47], [-0.005, 3.608, 4.469], [2.551, 0.003, 4.461], [3.825, 4.51, 4.471], [1.269, 0.899, 4.472], [1.273, 4.51, 4.472], [2.55, 3.609, 4.468], [3.82, 5.411, 5.721], [1.272, 5.419, 5.716], [1.262, 1.811, 5.724], [3.823, 1.802, 5.73], [-0.012, 6.314, 5.738], [-0.016, 2.706, 5.75], [2.547, 6.316, 5.746], [2.545, 2.701, 5.754], [-0.014, -0.004, 7.014], [3.821, 0.875, 7.029], [2.547, 0.01, 7.028], [1.268, 0.879, 7.044], [3.816, 4.482, 7.057], [1.258, 4.48, 7.045], [-0.018, 3.6, 7.046], [2.543, 3.592, 7.06], [1.256, 5.572, 8.063], [3.815, 5.566, 8.081], [1.256, 1.96, 8.132], [3.846, 1.905, 8.18], [-0.004, 2.663, 8.266], [-0.018, 6.255, 8.288], [2.532, 6.242, 8.286], [2.55, 2.641, 8.323], [4.841, 0.724, 9.844], [2.85, 3.743, 10.351], [2.578, 6.55, 10.551], [3.629, 1.819, 11.062], [0.121, 5.366, 11.201], [1.615, 1.668, 11.627], [3.298, 5.15, 11.936], [4.452, 3.081, 12.453], [4.319, 0.419, 12.524], [1.759, 6.657, 13.245], [1.863, 4.023, 13.068], [0.692, 1.659, 13.598], [4.223, 5.362, 13.953], [2.726, 1.743, 14.398], [1.139, 5.256, 14.737], [0.049, 0.426, 15.23], [0.084, 3.066, 15.119], [2.641, 6.681, 15.966], [2.602, 4.04, 15.852], [3.694, 1.642, 16.344], [0.172, 5.355, 16.683], [1.669, 1.749, 17.128], [3.249, 5.274, 17.484], [4.417, 0.406, 18.015], [4.316, 3.041, 17.841]]}, "structure_relaxed_in_r2scan": {"lattice_angstrom": [[5.11, 0.0, 0.0], [0.0, 7.227, 0.0], [1.274, 1.846, 31.063]], "species": ["Pd", "Pd", "B", "Pd", "Pd", "B", "Pd", "Pd", "Pd", "N", "N", "N", "N", "B", "B", "B", "B", "B", "N", "N", "N", "B", "N", "B", "B", "N", "N", "N", "B", "B", "B", "N", "B", "N", "B", "B", "N", "B", "N", "B", "N", "N", "N", "N", "N", "B", "B", "B", "B", "N", "N", "N", "N", "B", "B", "B", "B", "N", "N", "N", "N", "B", "B", "B", "B", "N", "N", "N", "N", "B", "B", "B", "B", "N", "N", "N", "N", "B", "B", "B", "B", "N", "N", "N", "N", "B", "B", "B", "B", "B", "N", "B", "B", "N", "N", "N", "B", "B", "B", "B", "B", "N", "N", "N", "N", "B", "N", "B", "N", "N", "N", "B", "B", "B", "B", "B", "B", "N", "N", "N", "N", "Pd", "Pd", "Pd", "B", "Pd", "Pd", "B", "Pd", "Pd", "Pd", "Pd", "B", "Pd", "Pd", "B", "Pd", "Pd", "Pd", "Pd", "B", "Pd", "Pd", "B", "Pd", "Pd"], "cartesian_positions_angstrom": [[0.505, 2.123, -12.519], [0.636, 4.782, -12.464], [4.557, 6.918, -11.97], [2.887, 3.349, -11.619], [1.408, 7.065, -11.228], [4.871, 3.56, -11.112], [3.881, 1.044, -10.5], [4.097, 5.481, -10.378], [0.992, 2.5, -9.843], [3.84, 4.471, -8.32], [1.27, 0.862, -8.273], [3.823, 0.856, -8.274], [1.289, 4.487, -8.269], [0.031, 3.711, -8.224], [2.547, 3.778, -8.15], [5.1, 0.14, -8.125], [2.55, 0.156, -8.109], [3.834, 5.415, -7.077], [5.107, 6.306, -7.056], [2.554, 6.311, -7.053], [2.556, 2.701, -7.047], [1.277, 5.424, -7.068], [-0.002, 2.7, -7.03], [3.834, 1.835, -7.049], [1.272, 1.821, -7.029], [3.833, 4.518, -5.755], [3.831, 0.904, -5.746], [1.28, 4.516, -5.745], [2.557, 3.618, -5.74], [0.001, 3.617, -5.744], [-0.005, 0.001, -5.735], [1.275, 0.9, -5.738], [2.556, 0.003, -5.731], [2.556, 2.708, -4.47], [3.833, 5.416, -4.478], [1.275, 5.413, -4.476], [-0.001, 6.32, -4.472], [3.834, 1.806, -4.471], [5.11, 2.708, -4.468], [1.278, 1.806, -4.468], [2.554, 6.318, -4.471], [3.832, 4.517, -3.194], [3.832, 0.903, -3.194], [1.278, 4.517, -3.194], [1.278, 0.903, -3.194], [0.0, 0.0, -3.194], [0.0, 3.613, -3.194], [2.555, 0.0, -3.194], [2.555, 3.613, -3.194], [0.0, 6.323, -1.916], [0.0, 2.71, -1.916], [2.555, 6.323, -1.916], [2.555, 2.71, -1.916], [1.278, 1.807, -1.916], [1.278, 5.42, -1.916], [3.832, 1.807, -1.916], [3.832, 5.42, -1.916], [1.278, 0.903, -0.639], [1.278, 4.517, -0.639], [3.832, 0.903, -0.639], [3.832, 4.517, -0.639], [2.555, 3.613, -0.639], [2.555, 7.227, -0.639], [5.11, 3.613, -0.639], [5.11, 7.227, -0.639], [2.555, 2.71, 0.639], [2.555, 6.323, 0.639], [0.0, 2.71, 0.639], [0.0, 6.323, 0.639], [3.832, 5.42, 0.639], [3.832, 1.807, 0.639], [1.278, 5.42, 0.639], [1.278, 1.807, 0.639], [3.832, 4.517, 1.916], [3.832, 0.903, 1.916], [1.278, 4.517, 1.916], [1.278, 0.903, 1.916], [0.0, 0.0, 1.916], [0.0, 3.613, 1.916], [2.555, 0.0, 1.916], [2.555, 3.613, 1.916], [0.0, 6.323, 3.194], [0.0, 2.71, 3.194], [2.555, 6.323, 3.194], [2.555, 2.71, 3.194], [1.278, 1.807, 3.194], [1.278, 5.42, 3.194], [3.832, 1.807, 3.194], [3.832, 5.42, 3.194], [-0.0, -0.004, 4.471], [3.831, 0.897, 4.465], [-0.003, 3.603, 4.478], [2.554, -0.004, 4.474], [3.831, 4.511, 4.469], [1.277, 0.898, 4.467], [1.276, 4.507, 4.468], [2.555, 3.605, 4.48], [3.83, 5.416, 5.735], [1.282, 5.421, 5.727], [1.278, 1.808, 5.737], [3.832, 1.806, 5.741], [-0.0, 6.315, 5.741], [0.001, 2.705, 5.747], [2.557, 6.321, 5.749], [2.554, 2.706, 5.757], [-0.005, 0.012, 7.029], [3.832, 0.892, 7.03], [2.558, 0.027, 7.05], [1.28, 0.893, 7.045], [3.832, 4.5, 7.057], [1.278, 4.502, 7.049], [0.0, 3.616, 7.068], [2.559, 3.607, 7.077], [1.274, 5.572, 8.107], [3.824, 5.557, 8.13], [1.27, 1.967, 8.15], [3.862, 1.904, 8.223], [0.012, 2.678, 8.268], [-0.005, 6.279, 8.274], [2.546, 6.274, 8.274], [2.562, 2.664, 8.32], [4.833, 0.702, 9.84], [2.83, 3.699, 10.364], [2.599, 6.491, 10.5], [3.599, 1.775, 11.104], [0.129, 5.287, 11.224], [1.612, 1.576, 11.613], [3.28, 5.136, 11.964], [4.464, 3.006, 12.461], [4.338, 0.348, 12.515], [1.806, 6.546, 13.202], [1.887, 3.922, 13.086], [0.706, 1.59, 13.591], [4.248, 5.274, 13.964], [2.717, 1.642, 14.372], [1.173, 5.194, 14.749], [0.057, 0.332, 15.196], [0.08, 2.968, 15.126], [2.633, 6.583, 15.933], [2.613, 3.947, 15.86], [3.729, 1.584, 16.308], [0.16, 5.257, 16.685], [1.693, 1.667, 17.093], [3.258, 5.206, 17.466], [4.443, 0.313, 17.967], [4.36, 2.936, 17.86]]}}], "notes_on_the_results": {"notes": ["the search could add or remove atoms at the chemical potentials given, as if from a reservoir, and the interface energy includes what that gained; had the two crystals been their only source, with pure elements left over, the same cells would give 3.91 J/m², or less if those elements reacted in turn"]}, "run_times": ["structure search with the learned potential PET-MAD, 4 runs (146 to 260 atoms): 858 to 1,614 s each on 16 vCPUs (AMD EPYC).", "r²SCAN relaxation in our DFT code, 3 runs (146 to 260 atoms): 273 to 1,326 s each on 16 vCPUs (AMD EPYC).", "r²SCAN single point in our DFT code (249 atoms): 1,817 s on 16 vCPUs (AMD EPYC).", "r²SCAN single point in our DFT code, 2 runs (146 to 260 atoms): 154 to 471 s each on 16 vCPUs (AMD EPYC, Intel Xeon)."]}